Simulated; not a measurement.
{"material": "amorphous Si₄₅Ba₃₀B₁₈La₇ oxide", "nominal_atomic_percent": {"B": 6.99, "Ba": 11.65, "La": 2.72, "O": 61.17, "Si": 17.48}, "how_its_cells_were_made": "The learned potential PET-MAD-S 1.6 cooled 6 melts of about 102 atoms (starting temperature 4000 to 4500 K) at 110 to 120 K/ps, with its pressure corrected to DFT's, to 45% of their starting temperature, and then to 300 K in a few ps. VASP, in r²SCAN+rVV10 without spin, then relaxed each glass's atoms and volume at 0 K. Springs kept the hot anions from pairing. So fast a quench leaves more disorder than a real glass has, and the composition may really crystallise or unmix.", "caution": "Some of these results are doubtful; see the notes after them.", "cells": 6, "density": {"method": "The volume that VASP's r²SCAN+rVV10 gave after the learned potential's quench.", "known_error": "It was 4% from the measured density (root mean square) in 45 oxide glasses and dense films.", "g_per_cm3": 3.85}, "thermal_conductivity": {"method": "Calculated by the harmonic theory of Allen and Feldman, in r²SCAN+rVV10 without spin, by our plane-wave PAW DFT code. That relaxed each cell's atoms again at its volume, to 0.003 eV/Å, and found its force constants by perturbation theory, at 500 eV and Γ. They were interpolated to 4×4×4 wavevectors, with the long-ranged forces of the Born charges. A mode's diffusivity sums its couplings to the others by the heat flux, and we gave that sum's delta function a Gaussian's standard deviation of 1.2 to 1.3 meV, which is four spacings of the lower half of the modes. The modes have Bose–Einstein statistics, and the structure is frozen at every temperature. Anharmonicity, the long free paths of sound waves, any electrons' heat and a film's interfaces are left out.", "known_error": "It usually reads low, and it failed its check on films. For about 55 bulk oxide glasses at room temperature, it gave a median 0.8 of the measured value, and 0.65 to 1.1 for eight in ten. About a quarter of those were measured as diffusivities, which we multiplied by our own heat capacities. For 19 oxide and nitride films the median was 0.8 too, but that range was 0.5 to 1.6, and it predicted the changes between one laboratory's films no better than assuming none. In–Zn and In–Ga–Zn oxides read 0.45 to 0.75, and no oxide of Hf or Zr could be checked. Other temperatures are nearly unchecked, and the cold values can be much lower still, as Si₃N₄'s was at 100 K.", "numerical_tests": "In tests on three to fourteen oxide cells each, other k-points, a higher cutoff or HSE06 moved the value at 300 K by under 2%. Twice the atoms moved Al₂O₃'s by 2%, and SiO₂'s by −1 ± 8%. VASP's force constants, with our own sum, agreed within 3% in two cells.", "cautions": ["Some of these results are doubtful; see the notes after them."], "at_300_k_w_per_m_k": 0.483, "its_standard_error_over_the_cells": 0.01, "by_cell_at_300_k_w_per_m_k": {"1": 0.505, "2": 0.496, "3": 0.441, "4": 0.52, "5": 0.486, "6": 0.449}, "thermal_diffusivity_at_300_k_mm2_per_s": 0.268, "by_temperature_w_per_m_k": {"100 K": 0.301, "150 K": 0.374, "200 K": 0.422, "250 K": 0.457, "300 K": 0.483, "400 K": 0.519, "500 K": 0.542, "600 K": 0.557}, "notes_on_the_results": {"cautions": ["In cells 1 and 2, some interpolated modes away from Γ are imaginary, and are left out."]}}, "minimum_thermal_conductivity": {"method": "Cahill and Pohl's formula, for comparison, with the speeds of sound from Voigt's averages of VASP's r²SCAN+rVV10 elastic constants. For those a learned potential proposed how the ions follow a strain.", "known_error": "For about 75 oxides and nitrides, the value at 300 K was a median 1.0 times the measured one, and 0.7 to 1.6 for eight in ten. Such cells' Young's moduli average about a fifth under the measured ones, so the speeds are probably a tenth low.", "longitudinal_and_transverse_speeds_km_per_s": [4.33, 2.29], "at_300_k_w_per_m_k": 0.75, "at_high_temperature_w_per_m_k": 0.81}, "thermodynamics": {"method": "Our harmonic sums over the same r²SCAN+rVV10 modes of our DFT code, at constant volume.", "known_error": "They weren't checked against measurements. They leave out anharmonicity, expansion, the glass transition and the configurational entropy.", "heat_capacity_j_per_g_k": {"100 K": 0.221, "150 K": 0.305, "200 K": 0.371, "250 K": 0.425, "300 K": 0.469, "400 K": 0.536, "500 K": 0.581, "600 K": 0.611}, "vibrational_entropy_at_300_k_j_per_k_and_mole_of_atoms": 19.5, "zero_point_energy_mev_per_atom": 89.2}, "vibrations": {"method": "Our sums over the same harmonic r²SCAN+rVV10 modes and Allen–Feldman diffusivities of our DFT code, with the cells pooled. A participation ratio is 1 where all atoms share a mode's energy equally.", "known_error": "They weren't checked against measurements. In four cells of various glasses, VASP's wavenumbers agreed within about 5 cm⁻¹ (root mean square). So small a cell describes the lowest band poorly, and overstates a localised mode's participation ratio.", "columns": ["per cent of the modes", "their mean diffusivity in mm²/s", "per cent of the conductivity at 300 K", "their mean participation ratio at Γ", "per cent of the infrared intensity at Γ, by the Born charges of every cell"], "by_wavenumber_per_cm": {"0 to 100": [13.2, 0.479, 35.4, 0.19, 1.1], "100 to 200": [17.1, 0.298, 27.6, 0.34, 5.7], "200 to 300": [12.2, 0.226, 13.9, 0.33, 4.1], "300 to 400": [9.6, 0.196, 8.4, 0.31, 3.8], "400 to 500": [9.8, 0.212, 8.1, 0.35, 8.1], "500 to 600": [5.8, 0.107, 2.1, 0.23, 3.5], "600 to 700": [4.4, 0.101, 1.2, 0.19, 2.2], "700 to 800": [5.7, 0.083, 1.0, 0.16, 5.4], "800 to 900": [3.0, 0.051, 0.3, 0.1, 6.6], "900 to 1000": [5.9, 0.1, 0.7, 0.13, 17.0], "1000 to 1100": [7.3, 0.157, 1.1, 0.15, 21.0], "1100 to 1200": [2.9, 0.139, 0.3, 0.07, 8.0], "1200 to 1300": [0.9, 0.068, 0.0, 0.04, 2.2], "1300 to 1400": [1.0, 0.058, 0.0, 0.03, 5.4], "1400 to 1500": [1.0, 0.071, 0.0, 0.03, 4.4], "1500 to 1600": [0.2, 0.057, 0.0, 0.03, 1.0], "1900 to 2000": [0.1, 0.026, 0.0, 0.02, 0.3], "2000 to 2100": [0.1, 0.014, 0.0, 0.02, 0.3]}}, "dielectric_response": {"method": "Perturbation theory in r²SCAN+rVV10 by our DFT code, on a shifted 2×2×2 mesh, with the ions' part from the harmonic modes at Γ. One soft mode can dominate that part in a cell, so these are medians over every cell.", "known_error": "These weren't themselves checked against measurements. In 356 oxide cells both constants were a median 2% above those of a method in VASP, whose static constant erred by about 25% against measured oxides. That one was 1.6 to 1.8 times too high for five of nine films with much La or Zr, and only 0.4 to 0.6 of the four highest measured constants, those of Nb₂O₅, SrTa₂O₆, LaLuO₃ and a bismuth borate.", "electronic_dielectric_constant": 2.72, "static_dielectric_constant": 8.97, "mean_born_charges_e": {"B": 2.09, "Ba": 2.63, "La": 3.88, "O": -1.81, "Si": 3.14}}, "notes_on_the_results": {"caution": ["In these cells, as last relaxed in r²SCAN+rVV10 by our DFT code, boron has only two neighbours within 2 Å at 2 of 43 sites. The learned potential's fast quench often leaves such atoms, which a real glass needn't have. In r²SCAN+rVV10, cells with them typically have a harmonic mode at 1,800 to 2,100 cm⁻¹, which cells without them lack."]}, "run_times": ["r²SCAN+rVV10 relaxation, perturbation theory with a field and Allen–Feldman sums in our DFT code, 6 runs (98 to 103 atoms): 453 to 647 s each on 16 vCPUs (AMD EPYC)."]}